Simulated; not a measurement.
{"formula": "CdGa4P4S", "space_group": "R3m", "property": "point defect", "of": {"defect": "Cd vacancy"}, "method": {"name": "HSE06 supercell at one k-point, with the atoms held where r²SCAN left them after a search in PBEsol, and corrected for its size", "program": "VASP 6.6.1, with our DFT code for the band gap and the permittivities, and pydefect 0.10.1 for the correction", "known_error": "This sort of defect wasn't checked systematically, but donors' levels deeper than 0.1 eV were 0.3 eV from measured ones on average, and anion vacancies' 0.5 eV; it binds localised holes less deeply than our study in r²SCAN, by up to 2 eV in the widest gaps."}, "notes": ["Charges from +2 to −2 were calculated, in a supercell of 70 atoms whose images lie 10.3 Å apart. There, at one mean-value k-point, away from Γ, VASP relaxed 22 defect structures with PBEsol, and then, with r²SCAN, the best at each charge that the defect held. A relaxation stops, often at its first step in the second functional, once it is predicted to gain under 4 meV more in the first or 8 meV in the second, and that gain is counted. One that runs out of steps may have up to 50 meV left. The size correction (after Kumagai and Oba) uses a static permittivity of 11.1 to 11.2 by axis.", "At a charge of 0 or above, the vacancy's holes can bond the anions around it in many ways. So further starting structures brought those anions together, or moved one towards the empty site. The most promising new structures, if any, were also relaxed in r²SCAN, and count where it finds them clearly lower. A still lower one isn't ruled out.", "Only the nearest neighbours are listed, so longer bonds may be left out.", "The remaining notes are on the crystal's structure and ground state.", "The gap in r²SCAN is typically 20 to 30% too narrow, by our tests."], "caution": "Some of these results are doubtful; see the notes after them.", "structure": {"cell": {"a": 3.885, "c": 48.454}, "sites": [["Cd", "3a", 0, 0, 0], ["Ga", "3a", 0, 0, 0.1969], ["Ga", "3a", 0, 0, 0.4007], ["Ga", "3a", 0, 0, 0.5947], ["Ga", "3a", 0, 0, 0.7988], ["P", "3a", 0, 0, 0.0516], ["P", "3a", 0, 0, 0.2459], ["P", "3a", 0, 0, 0.4497], ["P", "3a", 0, 0, 0.8478], ["S", "3a", 0, 0, 0.6421]], "relaxed_in": "r²SCAN", "starting_structure": "a calculated one, made by putting other elements into a structure from the Materials Project or the Crystallography Open Database and relaxing it with the learned potential PET-OMat"}, "values": {"host_band_gap_eV": 2.36, "stable_charges": [0, -1, -2], "transition_levels": [{"charges": "0/-1", "above_valence_band_eV": null, "below_conduction_band_eV": null}, {"charges": "-1/-2", "above_valence_band_eV": 0.82, "below_conduction_band_eV": 1.54}]}, "ground_state": {"method": "r²SCAN", "program": "our DFT code", "energy_above_hull_meV_per_atom": 21, "magnetic_order": "none"}, "notes_on_the_results": {"notes": ["VASP then ran HSE06 on five of the defect's structures and on the perfect cell, with the atoms held. Those are the states that were stable in r²SCAN or might become so, and the hybrid hasn't tested any other charge. The valence-band top is the perfect cell's highest level, moved by r²SCAN's step from its k-point to the true top, and the gap of 2.4 eV is HSE06's by our DFT code.", "A carrier that is widely spread in r²SCAN isn't shown to be localised in the hybrid. In so small a cell its exchange with itself and the size correction then make its level too deep, so that isn't settled. In our tests such acceptors came out 0.15 to 0.35 eV deeper than measured.", "As the Fermi level rises through the gap, the defect's charge goes from 0 to −1, then −2. (0/−1) isn't settled, and came out 0.03 eV above the valence-band top and 2.33 eV below the conduction-band bottom. (−1/−2) lies 0.82 eV above the valence-band top and 1.54 eV below the conduction-band bottom. No positive state was found to be stable in the gap (though the crossing (+1/0) lies only 0.04 eV inside the valence band).", "Counting from the valence-band top, the study from r²SCAN's energies, in the same gap, has (0/−1) not settled; (−1/−2) at 0.80 eV. That study's energy at a charge of −1 isn't plain r²SCAN's, whose self-interaction tends to spread a carrier. The trapped hole's energy is taken from its orbital, as calculated in the same structure without that carrier.", "At a charge of −2, its nearest P (at first 2.50 Å away) moves about 0.2 Å inwards, and its 3 nearest S (at first 2.54 Å away) move about 0.25 Å inwards. At a charge of −1, with one unpaired electron and 72% of the atoms' spin on one P, its nearest P (at first 2.50 Å away) moves about 0.2 Å outwards, and its 3 nearest S (at first 2.54 Å away) move about 0.25 Å inwards. At a charge of 0, one S atom nearby moves 2.0 Å towards the site, and then has 1 P at 2.16 Å.", "With self-interaction taken out, the study in r²SCAN traps a hole 0.80 eV from the valence-band top, at a charge of −1. Methods can differ by half an eV or more on such a carrier, even on one structure."]}, "run_times": {"this_property": ["Our DFT code, r²SCAN single point (10 atoms, 49 k-points): 6 s on 4 vCPUs (Intel Xeon Platinum 8375C).", "Our DFT code, HSE06 single point with band energies (10 atoms, 49 k-points, bands at 1 k-point): 39 s on 16 vCPUs (AMD EPYC).", "Our DFT code, r²SCAN single point with band energies (10 atoms, 121 k-points, bands at 4 k-points): 23 s on 4 vCPUs (Intel Xeon Platinum 8259CL).", "Our DFT code, r²SCAN DFPT Γ-point phonons, permittivity and Born charges with their ground state (10 atoms, 100 k-points, 675-point k-mesh for the density and further k-points of its own for the field's response): 76 s on 16 vCPUs (Intel Xeon).", "pydefect, finite-size charge corrections, 28 runs: 2 to 4 s each on 4 vCPUs (AMD EPYC), summing to 72 s.", "Its runs, timed or not, include those on the perfect crystal, and the semilocal search for the defect's structures."]}}